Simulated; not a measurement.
{"material": "WB₂ on ZnTe(110)", "family": "metallic compounds on III–V and II–VI semiconductors", "design": {"semiconductor": "ZnTe", "face": "(110)", "contact": "WB2"}, "name": "WB₂ on ZnTe(110)", "semiconductor": "ZnTe", "semiconductor_face": "(110)", "contact": "WB2", "contact_structure": "relaxed from COD 1510852", "contact_space_group": "P6_3/mmc", "spin": "none, so any magnetic order is left out", "terminating_element": null, "segregated_element": null, "method": "Periodic cells of alternating semiconductor and contact, each with two interfaces and its own orientation of the contact, which takes the strain. The learned potential PET-MAD chose each cell's endings and arrangement. Our DFT code then relaxed all but the semiconductor's middle in r²SCAN (PAW, 480 eV). A barrier joins r²SCAN's Fermi level to the bulk's HSE06 band edges through the electrostatic potential in that middle, with spin–orbit coupling in the valence edge. It and the interface energy are means of the cell's two interfaces. The interface energy is against the bulk semiconductor and the strained contact, whose strain energy is the learned potential's, at the chemical potentials given, and against the pure element for any added atoms. A relaxation has settled once its forces are under 0.12 eV/Å and the next step promises under 0.03 eV, or once they are under 0.35 eV/Å and two steps have gained under 0.03 eV.", "check_against_measurements": {"summary": "This method failed its comparison with measurements on such contacts. Against 47 published barriers of cleanly laid contacts on III–V crystals, nearly all pure metals and two on an antimony-covered face, it was 0.30 eV off (root mean square), and 0.19 eV too low on average. The difference between two contacts on one crystal was 0.22 eV off, which is worse than the 0.17 eV of predicting none, though the difference between two semiconductors under one metal did beat that. These compounds, the ordered alloys and interface energies are unchecked. So these values are this method's, and aren't known to be a real contact's.", "properties": {}}, "notes": ["every interface is clean and at 0 K; the search lets the outer 3 to 4 Å of each crystal mix, which for a reactive metal can take up most or all of the contact, as that may be only 11 Å thick", "the search is short and can miss the lowest arrangement, and the barriers have no image lowering or band bending", "the k-mesh is shifted to leave out the zone's centre, so states at a band's very edge aren't sampled; a negative barrier means that the Fermi level lies in the band, and its size is rough", "VASP supplied the band edges' small steps from the k-mesh to the true extrema, and the spin–orbit shift", "the comparison with measurements above has no II–VI crystal; in a separate one, electron barriers on ZnS, ZnTe and CdTe were nearly 0.4 eV too low"], "electron_barrier_eV": 1.14, "hole_barrier_eV": 0.82, "hse06_band_gap_eV": 1.96, "interface_energy_J_per_m2": 2.02, "values_are": "means over the cells", "cells_without_a_result": 0, "barrier_standard_error_eV": 0.17, "barrier_standard_error_is": "from the difference between a cell's two interfaces", "chemical_potentials_against_the_elements_eV": {"Zn": -0.57, "Te": -0.57, "W": -0.5, "B": -0.25}, "cells": [{"contact_face": "(0001)", "contact_strains_percent": [6.7, -5.3], "area_angstrom2": 79.3, "formula": "B100Te37W44Zn36", "electron_barrier_eV": 1.18, "hole_barrier_eV": 0.78, "interface_energy_J_per_m2": 2.12, "rough_electron_barriers_at_the_semiconductors_upper_and_lower_faces_from_the_field_in_its_middle_eV": [1.42, 0.94], "k_mesh": [4, 2, 1], "largest_force_eV_per_angstrom": 0.14, "relaxation_settled": true, "thickest_mixed_layer_angstrom": 0.0, "contact_atoms": 144, "contact_atoms_over_3.6_angstrom_from_the_semiconductors": 102, "structure_from_the_learned_potential": {"lattice_angstrom": [[0.0, 6.115, 0.0], [-12.971, 0.0, 0.0], [5.661, -1.132, 43.723]], "species": ["B", "B", "B", "B", "B", "B", "B", "B", "B", "B", "W", "W", "W", "W", "W", "W", "W", "W", "W", "W", "B", "B", "B", "B", "B", "B", "B", "B", "B", "B", "B", "B", "B", "B", "B", "B", "B", "B", "B", "B", "Zn", "Zn", "Zn", "Te", "Te", "Te", "Te", "Te", "Te", "Zn", "Zn", "Zn", "Zn", "Zn", "Zn", "Te", "Te", "Te", "Te", "Te", "Te", "Zn", "Zn", "Zn", "Te", "Te", "Te", "Zn", "Zn", "Zn", "Te", "Te", "Te", "Zn", "Zn", "Zn", "Te", "Te", "Te", "Zn", "Zn", "Zn", "Te", "Te", "Te", "Zn", "Zn", "Zn", "Te", "Te", "Te", "Zn", "Zn", "Zn", "Zn", "Zn", "Te", "Te", "Zn", "Te", "Te", "Zn", "Te", "Zn", "Zn", "Te", "Zn", "Te", "Te", "Te", "Te", "Zn", "Zn", "W", "W", "W", "W", "B", "B", "B", "B", "B", "B", "B", "B", "B", "B", "B", "B", "B", "B", "B", "B", "B", "B", "B", "B", "W", "W", "W", "W", "W", "W", "W", "W", "W", "W", "B", "B", "B", "B", "B", "B", "B", "B", "B", "B", "B", "B", "B", "B", "B", "B", "B", "B", "B", "B", "W", "W", "W", "W", "W", "W", "W", "W", "W", "W", "B", "B", "B", "B", "B", "B", "B", "B", "B", "B", "B", "B", "B", "B", "B", "B", "B", "B", "B", "B", "W", "W", "W", "W", "W", "W", "W", "W", "W", "W", "B", "B", "B", "B", "B", "B", "B", "B", "B", "B"], "cartesian_positions_angstrom": [[-11.282, 3.64, -17.283], [-11.293, 0.588, -17.281], [-8.693, 2.426, -17.268], [-3.502, 3.028, -17.263], [-6.108, 4.256, -17.258], [-0.906, 1.818, -17.262], [-3.502, 6.104, -17.254], [-0.926, 4.867, -17.255], [-8.697, 5.481, -17.246], [-6.092, 1.205, -17.233], [-4.368, 4.527, -15.714], [-12.171, 5.104, -15.722], [-9.555, 3.903, -15.699], [-12.117, 2.085, -15.7], [-9.581, 0.864, -15.694], [-1.779, 3.282, -15.685], [-6.968, 5.737, -15.673], [-6.957, 2.68, -15.672], [-1.78, 0.258, -15.664], [-4.356, 1.464, -15.643], [-11.31, 0.625, -14.168], [-7.87, 1.053, -14.156], [-0.844, 1.922, -14.154], [-5.194, 2.945, -14.133], [-10.421, 5.328, -14.143], [-8.681, 2.519, -14.127], [-3.499, 3.161, -14.12], [-0.047, 0.428, -14.128], [-11.281, 3.749, -14.127], [-0.016, 3.509, -14.101], [-2.613, 4.728, -14.09], [-7.811, 4.118, -14.082], [-3.533, 6.117, -14.073], [-5.221, 5.927, -14.078], [-6.087, 4.349, -14.066], [-8.7, 5.56, -14.051], [-0.883, 4.966, -14.02], [-6.116, 1.306, -13.996], [-2.583, 1.74, -13.926], [-10.414, 2.299, -13.917], [-0.147, 6.081, -11.983], [-4.343, 5.855, -11.938], [-8.673, 5.981, -11.931], [-10.776, 1.49, -11.696], [-6.434, 1.344, -11.652], [-2.322, 1.446, -11.618], [-12.959, 4.61, -9.78], [-8.638, 4.571, -9.72], [-4.33, 4.534, -9.694], [-6.493, 3.09, -9.654], [-10.802, 3.129, -9.642], [-2.14, 3.149, -9.607], [-12.965, 6.095, -7.574], [-8.655, 6.107, -7.56], [-4.329, 6.119, -7.558], [-10.816, 1.517, -7.562], [-6.495, 1.508, -7.557], [-2.152, 1.508, -7.56], [0.0, 4.586, -5.405], [-8.647, 4.586, -5.405], [-4.324, 4.586, -5.405], [-10.809, 3.057, -5.405], [-6.486, 3.057, -5.405], [-2.162, 3.057, -5.405], [-10.809, 1.529, -3.243], [-6.486, 1.529, -3.243], [-2.162, 1.529, -3.243], [-8.647, 0.0, -3.243], [-4.324, 0.0, -3.243], [0.0, 0.0, -3.243], [-8.647, 4.586, -1.081], [-4.324, 4.586, -1.081], [0.0, 4.586, -1.081], [-6.486, 3.057, -1.081], [-2.162, 3.057, -1.081], [-10.809, 3.057, -1.081], [-6.486, 1.529, 1.081], [-2.162, 1.529, 1.081], [-10.809, 1.529, 1.081], [-4.324, 0.0, 1.081], [0.0, 0.0, 1.081], [-8.647, 0.0, 1.081], [-4.324, 4.586, 3.243], [0.0, 4.586, 3.243], [-8.647, 4.586, 3.243], [-2.162, 3.057, 3.243], [-10.809, 3.057, 3.243], [-6.486, 3.057, 3.243], [-2.162, 1.529, 5.405], [-10.809, 1.529, 5.405], [-6.486, 1.529, 5.405], [0.0, 0.0, 5.405], [-8.647, 0.0, 5.405], [-4.324, 0.0, 5.405], [-6.539, 3.18, 7.441], [-2.172, 3.056, 7.562], [-4.351, 4.577, 7.579], [-12.942, 4.548, 7.601], [-10.776, 3.01, 7.607], [-8.681, 4.662, 7.623], [-2.237, 1.297, 9.481], [-12.842, 0.227, 9.557], [-6.498, 1.695, 9.622], [-4.486, 6.114, 9.719], [-8.67, 0.177, 9.736], [-10.747, 1.735, 9.889], [-6.57, 2.532, 12.07], [-2.072, 3.08, 12.218], [-12.812, 6.084, 12.413], [-8.256, 5.452, 12.426], [-4.691, 5.458, 12.444], [-4.052, 1.826, 13.432], [-10.535, 5.779, 13.635], [-6.483, 0.871, 14.21], [-6.439, 4.041, 14.226], [-1.231, 1.57, 14.287], [-1.257, 4.667, 14.31], [-7.406, 2.372, 15.577], [-4.713, 1.102, 15.612], [-8.252, 3.839, 15.618], [-3.029, 1.427, 15.629], [-9.959, 0.524, 15.636], [-8.252, 0.78, 15.631], [-12.46, 1.734, 15.644], [-4.724, 4.15, 15.639], [-9.951, 3.582, 15.657], [-7.393, 5.426, 15.651], [-10.764, 2.004, 15.665], [-0.358, 3.202, 15.672], [-10.777, 5.057, 15.673], [-12.484, 4.79, 15.676], [-3.037, 4.478, 15.672], [-5.599, 2.56, 15.665], [-2.167, 6.073, 15.676], [-2.171, 3.025, 15.701], [-5.586, 5.62, 15.688], [-0.351, 0.147, 15.745], [-6.499, 0.929, 17.264], [-6.5, 3.972, 17.266], [-3.883, 5.845, 17.271], [-9.074, 5.223, 17.279], [-3.892, 2.775, 17.278], [-9.068, 2.166, 17.281], [-11.658, 3.383, 17.293], [-1.288, 1.558, 17.298], [-1.295, 4.606, 17.301], [-11.646, 0.343, 17.307], [-3.029, 4.355, 18.846], [-3.024, 1.298, 18.843], [-5.637, 5.571, 18.828], [-5.639, 2.51, 18.831], [-8.21, 0.685, 18.84], [-10.81, 4.957, 18.855], [-8.214, 3.736, 18.842], [-10.805, 1.906, 18.858], [-0.443, 0.079, 18.859], [-0.441, 3.131, 18.852], [-1.298, 4.603, 19.526], [-1.296, 1.546, 19.526], [-3.894, 5.821, 19.494], [-3.895, 2.764, 19.497], [-6.485, 0.929, 19.499], [-9.07, 5.209, 19.499], [-6.485, 3.986, 19.5], [-9.069, 2.154, 19.5], [-11.674, 0.319, 19.514], [-11.674, 3.376, 19.508], [-3.034, 4.349, 21.065], [-3.033, 1.291, 21.065], [-5.627, 5.571, 21.054], [-5.628, 2.513, 21.056], [-8.217, 0.681, 21.062], [-10.812, 4.961, 21.07], [-8.218, 3.738, 21.063], [-10.811, 1.906, 21.07], [-0.438, 0.07, 21.077], [-0.438, 3.127, 21.075], [-1.301, 4.537, 22.665], [-1.3, 1.478, 22.666], [-3.894, 5.758, 22.655], [-3.894, 2.701, 22.654], [-6.489, 0.866, 22.65], [-9.083, 5.147, 22.658], [-6.49, 3.924, 22.65], [-9.083, 2.09, 22.658], [-11.677, 0.256, 22.665], [-11.676, 3.315, 22.665], [-2.174, 5.975, 22.663], [-2.175, 2.918, 22.661], [-4.769, 1.081, 22.653], [-4.769, 4.139, 22.653], [-7.364, 2.305, 22.656], [-9.956, 0.471, 22.66], [-7.364, 5.362, 22.654], [-9.957, 3.529, 22.662], [-12.55, 1.695, 22.667], [-12.551, 4.753, 22.669], [-3.03, 4.354, 24.251], [-3.028, 1.295, 24.249], [-5.626, 5.573, 24.238], [-5.625, 2.516, 24.236], [-8.22, 0.681, 24.248], [-10.812, 4.968, 24.258], [-8.224, 3.739, 24.248], [-10.814, 1.902, 24.254], [-0.434, 0.071, 24.265], [-0.438, 3.13, 24.256], [-1.298, 4.605, 25.824], [-1.294, 1.543, 25.822], [-3.891, 5.827, 25.809], [-3.887, 2.77, 25.806], [-6.483, 0.934, 25.801], [-9.078, 5.219, 25.824], [-6.49, 3.988, 25.797], [-9.082, 2.154, 25.814], [-11.673, 0.324, 25.831], [-11.672, 3.381, 25.809]]}, "structure_relaxed_in_r2scan": {"lattice_angstrom": [[0.0, 6.115, 0.0], [-12.971, 0.0, 0.0], [5.648, -1.173, 43.728]], "species": ["B", "B", "B", "B", "B", "B", "B", "B", "B", "B", "W", "W", "W", "W", "W", "W", "W", "W", "W", "W", "B", "B", "B", "B", "B", "B", "B", "B", "B", "B", "B", "B", "B", "B", "B", "B", "B", "B", "B", "B", "Zn", "Zn", "Zn", "Te", "Te", "Te", "Te", "Te", "Te", "Zn", "Zn", "Zn", "Zn", "Zn", "Zn", "Te", "Te", "Te", "Te", "Te", "Te", "Zn", "Zn", "Zn", "Te", "Te", "Te", "Zn", "Zn", "Zn", "Te", "Te", "Te", "Zn", "Zn", "Zn", "Te", "Te", "Te", "Zn", "Zn", "Zn", "Te", "Te", "Te", "Zn", "Zn", "Zn", "Te", "Te", "Te", "Zn", "Zn", "Zn", "Zn", "Zn", "Te", "Te", "Zn", "Te", "Te", "Zn", "Te", "Zn", "Zn", "Te", "Zn", "Te", "Te", "Te", "Te", "Zn", "Zn", "W", "W", "W", "W", "B", "B", "B", "B", "B", "B", "B", "B", "B", "B", "B", "B", "B", "B", "B", "B", "B", "B", "B", "B", "W", "W", "W", "W", "W", "W", "W", "W", "W", "W", "B", "B", "B", "B", "B", "B", "B", "B", "B", "B", "B", "B", "B", "B", "B", "B", "B", "B", "B", "B", "W", "W", "W", "W", "W", "W", "W", "W", "W", "W", "B", "B", "B", "B", "B", "B", "B", "B", "B", "B", "B", "B", "B", "B", "B", "B", "B", "B", "B", "B", "W", "W", "W", "W", "W", "W", "W", "W", "W", "W", "B", "B", "B", "B", "B", "B", "B", "B", "B", "B"], "cartesian_positions_angstrom": [[-11.269, 3.678, -17.259], [-11.274, 0.626, -17.256], [-8.675, 2.463, -17.247], [-3.486, 3.064, -17.235], [-6.091, 4.289, -17.239], [-0.886, 1.85, -17.243], [-3.489, 6.129, -17.223], [-0.91, 4.894, -17.234], [-8.68, 5.515, -17.228], [-6.08, 1.233, -17.218], [-4.355, 4.542, -15.7], [-12.164, 5.119, -15.694], [-9.543, 3.928, -15.686], [-12.114, 2.121, -15.686], [-9.564, 0.899, -15.679], [-1.775, 3.306, -15.661], [-6.971, 5.736, -15.661], [-6.947, 2.707, -15.662], [-1.779, 0.267, -15.637], [-4.341, 1.498, -15.616], [-11.284, 0.673, -14.14], [-7.857, 1.09, -14.143], [-0.846, 1.936, -14.165], [-5.196, 2.975, -14.092], [-10.416, 5.363, -14.171], [-8.67, 2.555, -14.112], [-3.492, 3.187, -14.097], [-0.037, 0.466, -14.128], [-11.277, 3.759, -14.12], [-0.007, 3.545, -14.092], [-2.619, 4.75, -14.062], [-7.808, 4.141, -14.052], [-3.518, 6.142, -14.068], [-5.221, 5.952, -14.084], [-6.081, 4.373, -14.046], [-8.693, 5.589, -14.06], [-0.874, 4.99, -13.994], [-6.108, 1.328, -14.01], [-2.57, 1.764, -13.925], [-10.396, 2.333, -13.929], [-0.257, 5.991, -11.989], [-4.347, 5.779, -11.97], [-8.619, 5.998, -11.95], [-10.83, 1.381, -11.693], [-6.406, 1.347, -11.645], [-2.358, 1.423, -11.586], [-12.968, 4.589, -9.751], [-8.649, 4.563, -9.738], [-4.327, 4.518, -9.684], [-6.499, 3.098, -9.646], [-10.811, 3.113, -9.701], [-2.133, 3.121, -9.594], [-12.956, 6.099, -7.572], [-8.666, 6.096, -7.575], [-4.334, 6.118, -7.57], [-10.812, 1.527, -7.576], [-6.503, 1.501, -7.556], [-2.153, 1.495, -7.537], [0.0, 4.586, -5.405], [-8.647, 4.586, -5.405], [-4.324, 4.586, -5.405], [-10.809, 3.057, -5.405], [-6.486, 3.057, -5.405], [-2.162, 3.057, -5.405], [-10.809, 1.529, -3.243], [-6.486, 1.529, -3.243], [-2.162, 1.529, -3.243], [-8.647, 0.0, -3.243], [-4.324, 0.0, -3.243], [0.0, 0.0, -3.243], [-8.647, 4.586, -1.081], [-4.324, 4.586, -1.081], [0.0, 4.586, -1.081], [-6.486, 3.057, -1.081], [-2.162, 3.057, -1.081], [-10.809, 3.057, -1.081], [-6.486, 1.529, 1.081], [-2.162, 1.529, 1.081], [-10.809, 1.529, 1.081], [-4.324, 0.0, 1.081], [0.0, 0.0, 1.081], [-8.647, 0.0, 1.081], [-4.324, 4.586, 3.243], [0.0, 4.586, 3.243], [-8.647, 4.586, 3.243], [-2.162, 3.057, 3.243], [-10.809, 3.057, 3.243], [-6.486, 3.057, 3.243], [-2.162, 1.529, 5.405], [-10.809, 1.529, 5.405], [-6.486, 1.529, 5.405], [0.0, 0.0, 5.405], [-8.647, 0.0, 5.405], [-4.324, 0.0, 5.405], [-6.551, 3.201, 7.426], [-2.185, 3.072, 7.565], [-4.368, 4.586, 7.565], [-12.944, 4.553, 7.593], [-10.79, 3.008, 7.604], [-8.7, 4.674, 7.618], [-2.271, 1.293, 9.446], [-12.87, 0.248, 9.534], [-6.515, 1.741, 9.615], [-4.532, 6.143, 9.693], [-8.682, 0.238, 9.687], [-10.774, 1.767, 9.895], [-6.503, 2.511, 12.086], [-2.027, 3.1, 12.214], [-12.846, 6.024, 12.4], [-8.245, 5.512, 12.407], [-4.718, 5.434, 12.405], [-3.923, 1.65, 13.474], [-10.521, 5.754, 13.662], [-6.485, 0.873, 14.236], [-6.452, 4.063, 14.262], [-1.187, 1.563, 14.309], [-1.229, 4.629, 14.352], [-7.404, 2.382, 15.549], [-4.701, 1.101, 15.606], [-8.247, 3.84, 15.63], [-3.003, 1.42, 15.627], [-9.951, 0.532, 15.664], [-8.239, 0.794, 15.656], [-12.42, 1.726, 15.634], [-4.706, 4.145, 15.61], [-9.941, 3.582, 15.702], [-7.399, 5.428, 15.645], [-10.746, 2.001, 15.676], [-0.326, 3.194, 15.681], [-10.758, 5.052, 15.686], [-12.452, 4.79, 15.678], [-3.013, 4.472, 15.664], [-5.578, 2.57, 15.633], [-2.141, 6.064, 15.655], [-2.154, 3.016, 15.689], [-5.557, 5.628, 15.66], [-0.31, 0.148, 15.729], [-6.501, 0.91, 17.272], [-6.5, 3.953, 17.278], [-3.856, 5.839, 17.254], [-9.056, 5.195, 17.272], [-3.86, 2.777, 17.27], [-9.044, 2.147, 17.28], [-11.648, 3.376, 17.298], [-1.294, 1.537, 17.3], [-1.31, 4.582, 17.309], [-11.631, 0.342, 17.313], [-3.022, 4.342, 18.84], [-3.017, 1.283, 18.832], [-5.629, 5.557, 18.83], [-5.629, 2.498, 18.836], [-8.202, 0.674, 18.841], [-10.808, 4.948, 18.857], [-8.202, 3.723, 18.841], [-10.801, 1.891, 18.862], [-0.431, 0.068, 18.862], [-0.427, 3.12, 18.852], [-1.296, 4.589, 19.502], [-1.294, 1.533, 19.495], [-3.892, 5.81, 19.47], [-3.894, 2.75, 19.476], [-6.478, 0.914, 19.474], [-9.07, 5.192, 19.478], [-6.477, 3.975, 19.474], [-9.065, 2.142, 19.478], [-11.662, 0.309, 19.495], [-11.667, 3.364, 19.483], [-3.029, 4.333, 21.063], [-3.03, 1.273, 21.071], [-5.612, 5.57, 21.062], [-5.616, 2.508, 21.066], [-8.201, 0.665, 21.061], [-10.803, 4.951, 21.082], [-8.218, 3.714, 21.066], [-10.807, 1.896, 21.086], [-0.42, 0.066, 21.08], [-0.422, 3.124, 21.075], [-1.297, 4.515, 22.681], [-1.297, 1.457, 22.681], [-3.893, 5.736, 22.666], [-3.893, 2.68, 22.661], [-6.489, 0.844, 22.674], [-9.079, 5.124, 22.669], [-6.489, 3.901, 22.67], [-9.083, 2.064, 22.672], [-11.674, 0.233, 22.683], [-11.673, 3.29, 22.68], [-2.174, 5.946, 22.672], [-2.172, 2.889, 22.669], [-4.769, 1.055, 22.65], [-4.77, 4.113, 22.651], [-7.366, 2.274, 22.672], [-9.954, 0.442, 22.664], [-7.363, 5.334, 22.668], [-9.956, 3.499, 22.668], [-12.551, 1.668, 22.672], [-12.549, 4.727, 22.674], [-3.033, 4.333, 24.257], [-3.033, 1.272, 24.266], [-5.621, 5.557, 24.264], [-5.623, 2.498, 24.26], [-8.221, 0.659, 24.271], [-10.809, 4.943, 24.282], [-8.216, 3.723, 24.269], [-10.818, 1.877, 24.284], [-0.429, 0.057, 24.282], [-0.433, 3.108, 24.268], [-1.304, 4.58, 25.874], [-1.297, 1.522, 25.863], [-3.895, 5.807, 25.85], [-3.896, 2.753, 25.848], [-6.488, 0.919, 25.849], [-9.082, 5.2, 25.874], [-6.498, 3.966, 25.848], [-9.092, 2.133, 25.863], [-11.676, 0.307, 25.887], [-11.681, 3.362, 25.847]]}}, {"contact_face": "(0001)", "contact_strains_percent": [-4.3, -6.2], "area_angstrom2": 105.8, "formula": "B151Te48W60Zn48", "electron_barrier_eV": 1.05, "hole_barrier_eV": 0.91, "interface_energy_J_per_m2": 1.99, "k_mesh": [4, 2, 1], "largest_force_eV_per_angstrom": 0.101, "relaxation_settled": true, "thickest_mixed_layer_angstrom": 0.0, "contact_atoms": 211, "contact_atoms_over_3.6_angstrom_from_the_semiconductors": 151, "structure_from_the_learned_potential": {"lattice_angstrom": [[4.324, 6.115, 0.0], [-12.971, 6.115, 0.0], [-6.829, 2.485, 42.66]], "species": ["B", "B", "B", "B", "B", "B", "B", "B", "B", "B", "B", "B", "B", "B", "B", "W", "W", "W", "W", "W", "W", "W", "W", "W", "W", "W", "W", "W", "W", "W", "B", "B", "B", "B", "B", "B", "B", "B", "B", "B", "B", "B", "B", "B", "B", "B", "B", "B", "B", "B", "B", "B", "B", "B", "B", "B", "B", "B", "B", "B", "Zn", "Zn", "Zn", "Zn", "Te", "Te", "Te", "Te", "Te", "Te", "Zn", "Te", "Te", "Zn", "Zn", "Zn", "Zn", "Te", "Zn", "Zn", "Zn", "Te", "Te", "Te", "Te", "Te", "Te", "Te", "Zn", "Zn", "Zn", "Zn", "Te", "Te", "Te", "Te", "Zn", "Zn", "Zn", "Zn", "Te", "Te", "Te", "Te", "Zn", "Zn", "Zn", "Zn", "Te", "Te", "Te", "Te", "Zn", "Zn", "Zn", "Zn", "Te", "Te", "Te", "Te", "Zn", "Zn", "Zn", "Zn", "Te", "Te", "Te", "Te", "Zn", "Zn", "Zn", "Zn", "Te", "Zn", "Te", "Te", "Zn", "Te", "Zn", "Zn", "Zn", "Zn", "Zn", "Zn", "Te", "Te", "Te", "Te", "Te", "Te", "Te", "Te", "Zn", "Zn", "Zn", "Zn", "B", "B", "B", "B", "B", "B", "B", "B", "B", "B", "B", "B", "B", "B", "B", "B", "B", "B", "B", "B", "B", "B", "B", "B", "B", "B", "B", "B", "B", "B", "B", "W", "W", "W", "W", "W", "W", "W", "W", "W", "W", "W", "W", "W", "W", "W", "B", "B", "B", "B", "B", "B", "B", "B", "B", "B", "B", "B", "B", "B", "B", "B", "B", "B", "B", "B", "B", "B", "B", "B", "B", "B", "B", "B", "B", "B", "W", "W", "W", "W", "W", "W", "W", "W", "W", "W", "W", "W", "W", "W", "W", "B", "B", "B", "B", "B", "B", "B", "B", "B", "B", "B", "B", "B", "B", "B", "B", "B", "B", "B", "B", "B", "B", "B", "B", "B", "B", "B", "B", "B", "B", "W", "W", "W", "W", "W", "W", "W", "W", "W", "W", "W", "W", "W", "W", "W", "B", "B", "B", "B", "B", "B", "B", "B", "B", "B", "B", "B", "B", "B", "B"], "cartesian_positions_angstrom": [[-6.979, 9.752, -17.324], [-6.697, 6.897, -17.323], [1.094, 3.23, -17.314], [-11.596, 6.493, -17.317], [-6.405, 4.042, -17.316], [-4.387, 8.534, -17.314], [0.802, 6.096, -17.302], [-3.81, 2.822, -17.299], [-9.287, 8.127, -17.31], [-4.097, 5.687, -17.303], [-1.514, 4.455, -17.298], [-9.01, 5.267, -17.311], [-1.213, 1.602, -17.293], [3.387, 4.864, -17.298], [-1.789, 7.309, -17.289], [0.134, 4.582, -15.709], [-7.376, 5.382, -15.713], [-7.943, 11.098, -15.705], [-4.762, 4.189, -15.698], [-7.635, 8.258, -15.705], [-5.062, 7.033, -15.7], [0.442, 1.731, -15.689], [-5.346, 9.878, -15.692], [-9.951, 6.622, -15.691], [-10.246, 9.472, -15.68], [-2.741, 8.657, -15.676], [-2.171, 2.945, -15.666], [2.441, 6.22, -15.658], [-0.154, 7.445, -15.652], [-2.46, 5.818, -15.653], [-6.692, 6.865, -14.162], [-11.573, 6.457, -14.11], [-9.247, 8.113, -14.095], [-1.178, 1.59, -14.062], [-4.385, 8.526, -14.069], [-8.328, 6.752, -14.061], [-3.81, 2.839, -14.048], [-6.977, 9.749, -14.056], [-3.446, 7.181, -14.037], [-0.234, 0.231, -14.033], [0.809, 6.064, -14.031], [-5.428, 2.73, -14.03], [-6.403, 4.043, -14.031], [-5.739, 5.534, -14.027], [1.095, 3.233, -14.027], [-0.822, 5.94, -14.013], [-10.63, 5.119, -14.015], [-4.106, 5.668, -13.999], [-0.536, 3.093, -13.993], [-8.605, 9.613, -14.004], [-8.039, 3.903, -14.0], [-1.504, 4.44, -13.979], [-3.145, 4.324, -13.976], [-8.989, 5.256, -13.979], [1.776, 4.724, -13.976], [-9.549, 10.965, -13.976], [-1.782, 7.329, -13.89], [-10.9, 7.981, -13.855], [-2.837, 1.487, -13.833], [-6.036, 8.376, -13.841], [0.11, 4.62, -12.418], [-8.643, 6.191, -11.914], [4.053, 6.145, -11.853], [-4.307, 6.061, -11.847], [-6.362, 7.708, -11.578], [-10.916, 7.543, -11.551], [-1.966, 7.26, -11.533], [-2.559, 1.279, -11.506], [-0.011, 4.481, -9.803], [-8.566, 4.652, -9.764], [-2.167, 9.176, -9.756], [-8.663, 10.699, -9.726], [-4.351, 4.548, -9.705], [-2.193, 3.076, -9.66], [-6.425, 9.36, -9.579], [-10.792, 9.213, -9.54], [-0.025, 6.106, -7.605], [-2.177, 7.632, -7.588], [-4.33, 6.105, -7.569], [-8.665, 12.217, -7.566], [-8.598, 6.118, -7.558], [-6.462, 7.669, -7.555], [-2.182, 1.496, -7.547], [-10.796, 7.584, -7.507], [-8.647, 4.586, -5.405], [-4.324, 4.586, -5.405], [-8.647, 10.701, -5.405], [0.0, 4.586, -5.405], [-6.486, 9.172, -5.405], [-6.486, 3.057, -5.405], [2.162, 3.057, -5.405], [-2.162, 3.057, -5.405], [-6.486, 7.643, -3.243], [-2.162, 7.643, -3.243], [-10.809, 7.643, -3.243], [-2.162, 1.529, -3.243], [-8.647, 6.115, -3.243], [-4.324, 6.115, -3.243], [-12.971, 6.115, -3.243], [0.0, 6.115, -3.243], [-8.647, 4.586, -1.081], [-4.324, 4.586, -1.081], [-8.647, 10.701, -1.081], [0.0, 4.586, -1.081], [-6.486, 9.172, -1.081], [-6.486, 3.057, -1.081], [-10.809, 9.172, -1.081], [-2.162, 3.057, -1.081], [-6.486, 7.643, 1.081], [-2.162, 7.643, 1.081], [-10.809, 7.643, 1.081], [-2.162, 1.529, 1.081], [-8.647, 6.115, 1.081], [-4.324, 6.115, 1.081], [-12.971, 6.115, 1.081], [0.0, 6.115, 1.081], [-8.647, 4.586, 3.243], [-4.324, 4.586, 3.243], [-8.647, 10.701, 3.243], [0.0, 4.586, 3.243], [-6.486, 9.172, 3.243], [-6.486, 3.057, 3.243], [-10.809, 9.172, 3.243], [-2.162, 3.057, 3.243], [-6.486, 7.643, 5.405], [-2.162, 7.643, 5.405], [-10.809, 7.643, 5.405], [-2.162, 1.529, 5.405], [-8.647, 6.115, 5.405], [-4.324, 6.115, 5.405], [-12.971, 6.115, 5.405], [0.0, 6.115, 5.405], [-8.634, 4.52, 7.465], [2.164, 3.111, 7.547], [-4.339, 4.514, 7.554], [-8.62, 10.723, 7.565], [-6.489, 9.162, 7.571], [-0.019, 4.597, 7.579], [-2.153, 3.018, 7.611], [-2.162, 9.088, 7.625], [-8.68, 6.257, 9.398], [-12.862, 6.238, 9.644], [-4.37, 6.056, 9.678], [0.023, 6.154, 9.726], [-6.48, 7.592, 9.718], [-10.75, 7.776, 9.756], [-2.223, 7.531, 9.798], [-2.129, 1.496, 9.803], [-8.794, 4.529, 11.316], [-4.515, 4.309, 11.664], [-8.457, 10.724, 11.68], [-0.01, 4.433, 11.719], [-2.436, 9.023, 11.982], [-6.514, 8.942, 12.0], [-2.269, 2.923, 12.044], [-10.696, 9.211, 12.06], [-8.971, 5.383, 13.416], [-7.971, 11.265, 14.0], [0.135, 4.772, 14.057], [-4.744, 4.385, 14.06], [-10.912, 8.141, 14.125], [-6.01, 8.554, 14.134], [-2.756, 8.838, 14.145], [-7.651, 8.422, 14.159], [-2.838, 1.632, 14.166], [-9.962, 6.783, 14.181], [-5.053, 7.207, 14.198], [0.412, 1.9, 14.194], [-3.415, 7.33, 14.198], [-0.161, 7.626, 14.197], [2.435, 6.393, 14.202], [-8.317, 6.917, 14.227], [-2.164, 3.128, 14.218], [-2.457, 5.993, 14.224], [-10.252, 9.643, 14.232], [-5.442, 2.858, 14.232], [-5.735, 5.723, 14.253], [-7.353, 5.576, 14.256], [-10.637, 5.282, 14.259], [-0.256, 0.412, 14.254], [-0.835, 6.139, 14.266], [-5.348, 10.057, 14.283], [1.794, 4.89, 14.288], [-8.03, 4.076, 14.309], [-3.092, 4.492, 14.303], [-0.528, 3.244, 14.313], [-8.61, 9.753, 14.342], [-3.798, 2.996, 15.875], [0.803, 6.252, 15.881], [1.104, 3.394, 15.887], [-4.098, 5.84, 15.889], [-11.593, 6.659, 15.894], [-4.38, 8.69, 15.897], [3.42, 5.031, 15.894], [-6.688, 7.078, 15.901], [-6.979, 9.907, 15.902], [-6.389, 4.214, 15.899], [-1.792, 7.493, 15.895], [-1.477, 4.629, 15.895], [-9.294, 8.278, 15.904], [-1.213, 1.765, 15.9], [-9.003, 5.447, 15.97], [-10.932, 8.156, 17.503], [-2.859, 1.64, 17.5], [-6.024, 8.572, 17.514], [1.761, 4.902, 17.507], [-3.136, 4.494, 17.506], [-3.43, 7.342, 17.512], [-8.622, 9.786, 17.517], [-8.033, 4.08, 17.522], [-5.733, 5.718, 17.518], [-0.257, 0.415, 17.516], [-5.44, 2.867, 17.515], [-0.833, 6.129, 17.514], [-0.544, 3.27, 17.517], [-10.651, 5.306, 17.531], [-8.326, 6.945, 17.535], [3.402, 5.024, 18.146], [-1.213, 1.763, 18.144], [-6.982, 9.913, 18.154], [-11.594, 6.655, 18.15], [1.097, 3.395, 18.143], [-4.382, 8.692, 18.148], [-8.997, 5.433, 18.176], [-9.289, 8.286, 18.152], [-1.787, 7.475, 18.143], [-6.394, 4.212, 18.15], [-6.684, 7.067, 18.153], [0.807, 6.248, 18.139], [-3.802, 2.989, 18.139], [-4.092, 5.839, 18.144], [-1.496, 4.62, 18.145], [-0.259, 0.416, 19.734], [-0.545, 3.27, 19.73], [-10.639, 5.306, 19.744], [-10.925, 8.161, 19.737], [1.76, 4.9, 19.728], [-8.038, 4.082, 19.74], [-8.328, 6.94, 19.746], [-8.619, 9.79, 19.737], [-5.444, 2.863, 19.731], [-5.732, 5.716, 19.735], [-6.022, 8.569, 19.74], [-2.853, 1.64, 19.728], [-3.139, 4.493, 19.728], [-3.428, 7.346, 19.732], [-0.833, 6.125, 19.729], [3.39, 5.041, 21.435], [-1.222, 1.78, 21.431], [-6.987, 9.933, 21.443], [-11.599, 6.672, 21.44], [1.085, 3.411, 21.433], [-4.392, 8.711, 21.441], [-9.004, 5.449, 21.443], [-9.293, 8.303, 21.442], [-1.799, 7.488, 21.432], [-6.41, 4.227, 21.438], [-6.698, 7.081, 21.444], [0.796, 6.265, 21.429], [-3.816, 3.005, 21.431], [-4.104, 5.858, 21.434], [-1.51, 4.634, 21.429], [-7.943, 11.283, 21.441], [0.417, 1.908, 21.436], [-5.348, 10.062, 21.442], [-9.96, 6.8, 21.442], [-10.248, 9.654, 21.437], [-2.754, 8.839, 21.437], [-7.366, 5.578, 21.441], [-7.654, 8.431, 21.444], [-0.16, 7.617, 21.43], [-4.771, 4.356, 21.433], [-5.06, 7.209, 21.438], [2.435, 6.392, 21.432], [-2.178, 3.132, 21.43], [-2.466, 5.986, 21.432], [0.129, 4.762, 21.431], [-0.26, 0.416, 23.133], [-0.55, 3.27, 23.127], [-10.637, 5.309, 23.145], [-10.923, 8.165, 23.137], [1.759, 4.902, 23.132], [-8.044, 4.088, 23.143], [-8.334, 6.941, 23.145], [-8.618, 9.793, 23.144], [-5.451, 2.865, 23.132], [-5.737, 5.718, 23.135], [-6.025, 8.575, 23.145], [-2.858, 1.641, 23.125], [-3.144, 4.496, 23.131], [-3.435, 7.35, 23.136], [-0.838, 6.125, 23.125], [3.398, 5.023, 24.724], [-1.22, 1.762, 24.71], [-6.981, 9.923, 24.735], [-11.588, 6.66, 24.721], [1.09, 3.401, 24.712], [-4.386, 8.701, 24.734], [-9.0, 5.432, 24.733], [-9.286, 8.293, 24.735], [-1.796, 7.472, 24.716], [-6.404, 4.212, 24.721], [-6.693, 7.069, 24.72], [0.801, 6.249, 24.714], [-3.812, 2.992, 24.716], [-4.097, 5.844, 24.723], [-1.505, 4.62, 24.71]]}, "structure_relaxed_in_r2scan": {"lattice_angstrom": [[4.324, 6.115, 0.0], [-12.971, 6.115, 0.0], [-6.825, 2.481, 42.667]], "species": ["B", "B", "B", "B", "B", "B", "B", "B", "B", "B", "B", "B", "B", "B", "B", "W", "W", "W", "W", "W", "W", "W", "W", "W", "W", "W", "W", "W", "W", "W", "B", "B", "B", "B", "B", "B", "B", "B", "B", "B", "B", "B", "B", "B", "B", "B", "B", "B", "B", "B", "B", "B", "B", "B", "B", "B", "B", "B", "B", "B", "Zn", "Zn", "Zn", "Zn", "Te", "Te", "Te", "Te", "Te", "Te", "Zn", "Te", "Te", "Zn", "Zn", "Zn", "Zn", "Te", "Zn", "Zn", "Zn", "Te", "Te", "Te", "Te", "Te", "Te", "Te", "Zn", "Zn", "Zn", "Zn", "Te", "Te", "Te", "Te", "Zn", "Zn", "Zn", "Zn", "Te", "Te", "Te", "Te", "Zn", "Zn", "Zn", "Zn", "Te", "Te", "Te", "Te", "Zn", "Zn", "Zn", "Zn", "Te", "Te", "Te", "Te", "Zn", "Zn", "Zn", "Zn", "Te", "Te", "Te", "Te", "Zn", "Zn", "Zn", "Zn", "Te", "Zn", "Te", "Te", "Zn", "Te", "Zn", "Zn", "Zn", "Zn", "Zn", "Zn", "Te", "Te", "Te", "Te", "Te", "Te", "Te", "Te", "Zn", "Zn", "Zn", "Zn", "B", "B", "B", "B", "B", "B", "B", "B", "B", "B", "B", "B", "B", "B", "B", "B", "B", "B", "B", "B", "B", "B", "B", "B", "B", "B", "B", "B", "B", "B", "B", "W", "W", "W", "W", "W", "W", "W", "W", "W", "W", "W", "W", "W", "W", "W", "B", "B", "B", "B", "B", "B", "B", "B", "B", "B", "B", "B", "B", "B", "B", "B", "B", "B", "B", "B", "B", "B", "B", "B", "B", "B", "B", "B", "B", "B", "W", "W", "W", "W", "W", "W", "W", "W", "W", "W", "W", "W", "W", "W", "W", "B", "B", "B", "B", "B", "B", "B", "B", "B", "B", "B", "B", "B", "B", "B", "B", "B", "B", "B", "B", "B", "B", "B", "B", "B", "B", "B", "B", "B", "B", "W", "W", "W", "W", "W", "W", "W", "W", "W", "W", "W", "W", "W", "W", "W", "B", "B", "B", "B", "B", "B", "B", "B", "B", "B", "B", "B", "B", "B", "B"], "cartesian_positions_angstrom": [[-6.983, 9.758, -17.318], [-6.695, 6.903, -17.319], [1.091, 3.236, -17.311], [-11.596, 6.496, -17.315], [-6.406, 4.048, -17.309], [-4.386, 8.539, -17.311], [0.797, 6.092, -17.294], [-3.811, 2.827, -17.29], [-9.283, 8.129, -17.312], [-4.099, 5.689, -17.294], [-1.512, 4.453, -17.295], [-9.011, 5.273, -17.306], [-1.211, 1.604, -17.293], [3.385, 4.866, -17.3], [-1.787, 7.312, -17.282], [0.139, 4.577, -15.71], [-7.374, 5.386, -15.709], [-7.947, 11.102, -15.7], [-4.763, 4.193, -15.686], [-7.633, 8.266, -15.693], [-5.067, 7.045, -15.694], [0.441, 1.736, -15.686], [-5.344, 9.876, -15.683], [-9.952, 6.633, -15.678], [-10.245, 9.468, -15.669], [-2.742, 8.669, -15.669], [-2.172, 2.947, -15.653], [2.441, 6.224, -15.653], [-0.152, 7.453, -15.633], [-2.459, 5.815, -15.651], [-6.693, 6.875, -14.161], [-11.575, 6.458, -14.116], [-9.254, 8.118, -14.109], [-1.18, 1.593, -14.085], [-4.386, 8.53, -14.082], [-8.326, 6.754, -14.08], [-3.806, 2.844, -14.037], [-6.984, 9.752, -14.061], [-3.448, 7.183, -14.057], [-0.233, 0.231, -14.037], [0.812, 6.059, -14.046], [-5.433, 2.731, -14.022], [-6.407, 4.05, -14.02], [-5.74, 5.534, -14.036], [1.096, 3.231, -14.034], [-0.819, 5.934, -14.034], [-10.628, 5.115, -14.046], [-4.104, 5.67, -14.016], [-0.534, 3.095, -13.998], [-8.608, 9.616, -14.005], [-8.035, 3.903, -13.995], [-1.499, 4.44, -13.99], [-3.143, 4.324, -13.982], [-8.988, 5.252, -13.981], [1.778, 4.718, -13.985], [-9.55, 10.965, -13.968], [-1.788, 7.329, -13.91], [-10.898, 7.976, -13.88], [-2.832, 1.483, -13.845], [-6.031, 8.386, -13.866], [0.097, 4.619, -12.372], [-8.651, 6.151, -11.929], [4.034, 6.128, -11.864], [-4.295, 6.028, -11.877], [-6.387, 7.669, -11.588], [-10.932, 7.515, -11.556], [-1.974, 7.252, -11.563], [-2.562, 1.27, -11.502], [0.002, 4.476, -9.745], [-8.576, 4.651, -9.74], [-2.177, 9.182, -9.787], [-8.655, 10.705, -9.711], [-4.352, 4.549, -9.706], [-2.184, 3.082, -9.679], [-6.422, 9.358, -9.594], [-10.768, 9.207, -9.554], [-0.023, 6.13, -7.589], [-2.179, 7.641, -7.599], [-4.33, 6.103, -7.577], [-8.661, 12.221, -7.564], [-8.594, 6.119, -7.556], [-6.462, 7.672, -7.555], [-2.175, 1.506, -7.549], [-10.791, 7.588, -7.505], [-8.647, 4.586, -5.405], [-4.324, 4.586, -5.405], [-8.647, 10.701, -5.405], [0.0, 4.586, -5.405], [-6.486, 9.172, -5.405], [-6.486, 3.057, -5.405], [2.162, 3.057, -5.405], [-2.162, 3.057, -5.405], [-6.486, 7.643, -3.243], [-2.162, 7.643, -3.243], [-10.809, 7.643, -3.243], [-2.162, 1.529, -3.243], [-8.647, 6.115, -3.243], [-4.324, 6.115, -3.243], [-12.971, 6.115, -3.243], [0.0, 6.115, -3.243], [-8.647, 4.586, -1.081], [-4.324, 4.586, -1.081], [-8.647, 10.701, -1.081], [0.0, 4.586, -1.081], [-6.486, 9.172, -1.081], [-6.486, 3.057, -1.081], [-10.809, 9.172, -1.081], [-2.162, 3.057, -1.081], [-6.486, 7.643, 1.081], [-2.162, 7.643, 1.081], [-10.809, 7.643, 1.081], [-2.162, 1.529, 1.081], [-8.647, 6.115, 1.081], [-4.324, 6.115, 1.081], [-12.971, 6.115, 1.081], [0.0, 6.115, 1.081], [-8.647, 4.586, 3.243], [-4.324, 4.586, 3.243], [-8.647, 10.701, 3.243], [0.0, 4.586, 3.243], [-6.486, 9.172, 3.243], [-6.486, 3.057, 3.243], [-10.809, 9.172, 3.243], [-2.162, 3.057, 3.243], [-6.486, 7.643, 5.405], [-2.162, 7.643, 5.405], [-10.809, 7.643, 5.405], [-2.162, 1.529, 5.405], [-8.647, 6.115, 5.405], [-4.324, 6.115, 5.405], [-12.971, 6.115, 5.405], [0.0, 6.115, 5.405], [-8.63, 4.531, 7.452], [2.16, 3.116, 7.543], [-4.331, 4.52, 7.543], [-8.621, 10.722, 7.546], [-6.488, 9.168, 7.575], [-0.017, 4.607, 7.584], [-2.148, 3.023, 7.609], [-2.157, 9.096, 7.624], [-8.687, 6.265, 9.387], [-12.861, 6.221, 9.634], [-4.354, 6.056, 9.671], [0.034, 6.162, 9.744], [-6.473, 7.594, 9.712], [-10.768, 7.778, 9.735], [-2.214, 7.544, 9.787], [-2.121, 1.503, 9.786], [-8.818, 4.539, 11.305], [-4.524, 4.325, 11.664], [-8.473, 10.676, 11.656], [-0.032, 4.419, 11.742], [-2.446, 9.036, 11.981], [-6.502, 8.922, 12.008], [-2.301, 2.895, 12.063], [-10.696, 9.195, 12.074], [-8.975, 5.392, 13.398], [-7.968, 11.265, 14.013], [0.134, 4.765, 14.096], [-4.752, 4.37, 14.112], [-10.913, 8.144, 14.136], [-6.015, 8.553, 14.146], [-2.754, 8.838, 14.149], [-7.66, 8.422, 14.174], [-2.838, 1.625, 14.159], [-9.964, 6.786, 14.184], [-5.059, 7.204, 14.201], [0.416, 1.893, 14.228], [-3.421, 7.335, 14.195], [-0.157, 7.616, 14.219], [2.438, 6.39, 14.213], [-8.324, 6.917, 14.209], [-2.165, 3.125, 14.234], [-2.464, 5.997, 14.228], [-10.248, 9.646, 14.254], [-5.437, 2.852, 14.259], [-5.733, 5.72, 14.262], [-7.359, 5.577, 14.246], [-10.631, 5.286, 14.255], [-0.255, 0.408, 14.264], [-0.84, 6.135, 14.264], [-5.35, 10.055, 14.292], [1.787, 4.891, 14.301], [-8.033, 4.079, 14.316], [-3.101, 4.491, 14.309], [-0.53, 3.24, 14.325], [-8.609, 9.757, 14.36], [-3.801, 2.998, 15.87], [0.801, 6.241, 15.868], [1.1, 3.398, 15.882], [-4.102, 5.838, 15.872], [-11.59, 6.653, 15.891], [-4.388, 8.692, 15.888], [3.421, 5.034, 15.885], [-6.694, 7.08, 15.892], [-6.983, 9.914, 15.902], [-6.393, 4.22, 15.898], [-1.798, 7.492, 15.885], [-1.482, 4.63, 15.887], [-9.293, 8.278, 15.906], [-1.216, 1.76, 15.899], [-9.006, 5.449, 15.981], [-10.933, 8.161, 17.509], [-2.862, 1.64, 17.505], [-6.027, 8.576, 17.512], [1.767, 4.902, 17.512], [-3.135, 4.497, 17.509], [-3.434, 7.344, 17.507], [-8.624, 9.786, 17.52], [-8.038, 4.084, 17.525], [-5.736, 5.722, 17.516], [-0.258, 0.416, 17.517], [-5.448, 2.868, 17.512], [-0.835, 6.13, 17.51], [-0.547, 3.27, 17.517], [-10.641, 5.306, 17.535], [-8.331, 6.941, 17.538], [3.4, 5.031, 18.104], [-1.22, 1.767, 18.1], [-6.982, 9.919, 18.109], [-11.592, 6.658, 18.1], [1.097, 3.4, 18.095], [-4.384, 8.696, 18.099], [-8.996, 5.434, 18.135], [-9.294, 8.289, 18.108], [-1.793, 7.478, 18.094], [-6.401, 4.216, 18.103], [-6.69, 7.072, 18.106], [0.808, 6.25, 18.087], [-3.805, 2.992, 18.09], [-4.093, 5.842, 18.093], [-1.499, 4.626, 18.097], [-0.26, 0.422, 19.721], [-0.55, 3.273, 19.716], [-10.643, 5.312, 19.738], [-10.927, 8.164, 19.743], [1.761, 4.906, 19.73], [-8.039, 4.084, 19.745], [-8.332, 6.946, 19.741], [-8.619, 9.792, 19.722], [-5.448, 2.863, 19.719], [-5.734, 5.721, 19.716], [-6.026, 8.571, 19.737], [-2.855, 1.644, 19.725], [-3.139, 4.497, 19.725], [-3.428, 7.352, 19.722], [-0.837, 6.128, 19.712], [3.392, 5.042, 21.433], [-1.223, 1.782, 21.434], [-6.991, 9.933, 21.452], [-11.603, 6.674, 21.448], [1.083, 3.412, 21.439], [-4.397, 8.71, 21.451], [-9.006, 5.451, 21.452], [-9.294, 8.304, 21.447], [-1.802, 7.49, 21.435], [-6.413, 4.228, 21.443], [-6.702, 7.081, 21.448], [0.794, 6.269, 21.433], [-3.817, 3.006, 21.432], [-4.107, 5.86, 21.433], [-1.512, 4.638, 21.432], [-7.945, 11.286, 21.453], [0.416, 1.911, 21.442], [-5.351, 10.063, 21.445], [-9.963, 6.803, 21.446], [-10.248, 9.655, 21.44], [-2.757, 8.84, 21.437], [-7.369, 5.581, 21.445], [-7.654, 8.43, 21.447], [-0.164, 7.62, 21.436], [-4.776, 4.358, 21.434], [-5.064, 7.21, 21.438], [2.434, 6.396, 21.438], [-2.178, 3.135, 21.433], [-2.469, 5.991, 21.433], [0.124, 4.767, 21.434], [-0.261, 0.421, 23.151], [-0.548, 3.27, 23.144], [-10.635, 5.315, 23.165], [-10.92, 8.164, 23.157], [1.765, 4.906, 23.147], [-8.044, 4.084, 23.158], [-8.331, 6.947, 23.159], [-8.618, 9.792, 23.163], [-5.45, 2.866, 23.151], [-5.734, 5.719, 23.155], [-6.027, 8.572, 23.172], [-2.854, 1.643, 23.136], [-3.14, 4.496, 23.144], [-3.431, 7.349, 23.143], [-0.835, 6.13, 23.146], [3.405, 5.025, 24.779], [-1.22, 1.765, 24.767], [-6.977, 9.923, 24.8], [-11.587, 6.663, 24.781], [1.095, 3.403, 24.767], [-4.389, 8.7, 24.794], [-8.996, 5.433, 24.793], [-9.285, 8.29, 24.798], [-1.798, 7.475, 24.769], [-6.402, 4.215, 24.778], [-6.695, 7.07, 24.773], [0.806, 6.251, 24.774], [-3.808, 2.994, 24.77], [-4.092, 5.843, 24.781], [-1.5, 4.622, 24.762]]}}, {"contact_face": "(0001)", "contact_strains_percent": [-4.3, -6.2], "area_angstrom2": 105.8, "formula": "B150Te45W61Zn46", "electron_barrier_eV": 1.19, "hole_barrier_eV": 0.77, "interface_energy_J_per_m2": 1.95, "rough_electron_barriers_at_the_semiconductors_upper_and_lower_faces_from_the_field_in_its_middle_eV": [0.75, 1.63], "k_mesh": [4, 2, 1], "largest_force_eV_per_angstrom": 0.107, "relaxation_settled": true, "thickest_mixed_layer_angstrom": 0.0, "contact_atoms": 211, "contact_atoms_over_3.6_angstrom_from_the_semiconductors": 163, "structure_from_the_learned_potential": {"lattice_angstrom": [[-8.647, 0.0, 0.0], [-4.324, -12.229, 0.0], [0.793, -4.904, 42.621]], "species": ["B", "B", "B", "B", "B", "B", "B", "B", "B", "B", "B", "B", "B", "B", "B", "W", "W", "W", "W", "W", "W", "W", "W", "W", "W", "W", "W", "W", "W", "W", "B", "B", "B", "B", "B", "B", "B", "B", "B", "B", "B", "B", "B", "B", "B", "B", "B", "B", "B", "B", "B", "B", "B", "B", "B", "B", "B", "B", "B", "B", "W", "Zn", "Zn", "Zn", "Zn", "Te", "Te", "Te", "Te", "Te", "Te", "Te", "Te", "Zn", "Zn", "Zn", "Zn", "Zn", "Zn", "Zn", "Zn", "Te", "Te", "Te", "Te", "Te", "Te", "Te", "Te", "Zn", "Zn", "Zn", "Zn", "Te", "Te", "Te", "Te", "Zn", "Zn", "Zn", "Zn", "Te", "Te", "Te", "Te", "Zn", "Zn", "Zn", "Zn", "Te", "Te", "Te", "Te", "Zn", "Zn", "Zn", "Zn", "Te", "Te", "Te", "Te", "Zn", "Zn", "Zn", "Zn", "Te", "Te", "Te", "Te", "Zn", "Zn", "Zn", "Zn", "Te", "Te", "Zn", "Zn", "Te", "Te", "Zn", "Zn", "Zn", "Zn", "Zn", "Te", "Zn", "Te", "Te", "Te", "Te", "Zn", "Zn", "B", "B", "B", "B", "B", "B", "B", "B", "B", "B", "B", "B", "B", "B", "B", "B", "B", "B", "B", "B", "B", "B", "B", "B", "B", "B", "B", "B", "B", "B", "W", "W", "W", "W", "W", "W", "W", "W", "W", "W", "W", "W", "W", "W", "W", "B", "B", "B", "B", "B", "B", "B", "B", "B", "B", "B", "B", "B", "B", "B", "B", "B", "B", "B", "B", "B", "B", "B", "B", "B", "B", "B", "B", "B", "B", "W", "W", "W", "W", "W", "W", "W", "W", "W", "W", "W", "W", "W", "W", "W", "B", "B", "B", "B", "B", "B", "B", "B", "B", "B", "B", "B", "B", "B", "B", "B", "B", "B", "B", "B", "B", "B", "B", "B", "B", "B", "B", "B", "B", "B", "W", "W", "W", "W", "W", "W", "W", "W", "W", "W", "W", "W", "W", "W", "W", "B", "B", "B", "B", "B", "B", "B", "B", "B", "B", "B", "B", "B", "B", "B"], "cartesian_positions_angstrom": [[-8.654, -1.03, -17.796], [-8.654, -10.816, -17.798], [-7.213, -3.48, -17.792], [-1.448, -3.479, -17.792], [-10.096, -8.363, -17.793], [-7.212, -8.363, -17.792], [-4.331, -3.483, -17.788], [-5.767, -10.816, -17.79], [-5.777, -1.04, -17.789], [-11.54, -10.816, -17.79], [-2.884, -1.04, -17.789], [-4.33, -8.372, -17.786], [-2.894, -5.917, -17.781], [-5.766, -5.918, -17.781], [-8.654, -5.913, -17.777], [-4.33, -0.236, -16.185], [-10.089, -10.0, -16.187], [-7.218, -10.0, -16.187], [-8.654, -2.66, -16.184], [-1.44, -0.238, -16.173], [-2.89, -7.559, -16.174], [-5.767, -7.558, -16.174], [-8.654, -7.553, -16.168], [-7.219, -0.237, -16.173], [-2.894, -2.685, -16.165], [-5.766, -2.685, -16.165], [-4.329, -10.001, -16.166], [-7.21, -5.112, -16.154], [-4.329, -5.125, -16.156], [-10.097, -5.112, -16.156], [-8.652, -10.842, -14.562], [-1.424, -3.485, -14.555], [-7.231, -3.484, -14.557], [-11.502, -10.832, -14.545], [-10.082, -11.656, -14.53], [-2.883, -5.947, -14.524], [-5.8, -10.832, -14.545], [-4.327, -3.499, -14.527], [-7.223, -11.657, -14.529], [-5.772, -5.946, -14.525], [-8.652, -4.291, -14.517], [-10.072, -8.37, -14.514], [-7.232, -8.37, -14.514], [-2.894, -1.056, -14.506], [-4.328, -11.673, -14.48], [-4.328, -1.862, -14.493], [-1.457, -1.855, -14.468], [-5.761, -1.055, -14.505], [-10.092, -6.741, -14.473], [-7.212, -6.741, -14.475], [-8.652, -9.198, -14.474], [-5.802, -9.163, -14.476], [-11.503, -9.161, -14.476], [-8.652, -5.938, -14.456], [-8.652, -1.086, -14.408], [-4.329, -8.362, -14.473], [-7.2, -1.854, -14.47], [-4.328, -6.723, -14.404], [-5.785, -4.287, -14.328], [-2.872, -4.288, -14.326], [-4.328, -10.056, -13.11], [-8.647, -10.401, -12.505], [-8.628, -0.605, -12.229], [-8.648, -5.736, -12.199], [-4.325, -6.341, -12.147], [-2.341, -4.578, -11.812], [-6.306, -4.576, -11.81], [-10.935, -10.916, -11.386], [-6.365, -10.927, -11.385], [-8.652, -7.568, -9.908], [-8.646, -1.674, -9.807], [-4.324, -1.382, -9.842], [-4.329, -7.639, -9.775], [-2.312, -2.984, -9.669], [-6.334, -2.986, -9.663], [-6.51, -9.075, -9.51], [-10.794, -9.071, -9.505], [-8.648, -0.026, -7.636], [-8.65, -6.148, -7.635], [-4.324, -0.073, -7.608], [-4.324, -6.098, -7.584], [-2.158, -4.596, -7.571], [-6.493, -4.6, -7.568], [-6.496, -10.734, -7.479], [-10.801, -10.735, -7.479], [-8.647, -7.643, -5.405], [-4.324, -7.643, -5.405], [-4.324, -1.529, -5.405], [-8.647, -1.529, -5.405], [-6.486, -3.057, -5.405], [-2.162, -3.057, -5.405], [-6.486, -9.172, -5.405], [-10.809, -9.172, -5.405], [-6.486, -4.586, -3.243], [-2.162, -4.586, -3.243], [-6.486, -10.701, -3.243], [-10.809, -10.701, -3.243], [-8.647, -12.229, -3.243], [-4.324, -12.229, -3.243], [-4.324, -6.115, -3.243], [-8.647, -6.115, -3.243], [-4.324, -1.529, -1.081], [-8.647, -1.529, -1.081], [-4.324, -7.643, -1.081], [-8.647, -7.643, -1.081], [-6.486, -9.172, -1.081], [-10.809, -9.172, -1.081], [-2.162, -3.057, -1.081], [-6.486, -3.057, -1.081], [-6.486, -10.701, 1.081], [-10.809, -10.701, 1.081], [-2.162, -4.586, 1.081], [-6.486, -4.586, 1.081], [-4.324, -6.115, 1.081], [-8.647, -6.115, 1.081], [-4.324, -12.229, 1.081], [-8.647, -12.229, 1.081], [-4.324, -7.643, 3.243], [-8.647, -7.643, 3.243], [-8.647, -1.529, 3.243], [-4.324, -1.529, 3.243], [-2.162, -3.057, 3.243], [-6.486, -3.057, 3.243], [-10.809, -9.172, 3.243], [-6.486, -9.172, 3.243], [-2.162, -4.586, 5.405], [-6.486, -4.586, 5.405], [-10.809, -10.701, 5.405], [-6.486, -10.701, 5.405], [-4.324, -12.229, 5.405], [-8.647, -12.229, 5.405], [-8.647, -6.115, 5.405], [-4.324, -6.115, 5.405], [-8.682, -7.737, 7.489], [-4.268, -7.715, 7.502], [-6.444, -2.956, 7.501], [-6.47, -9.139, 7.54], [-8.665, -1.551, 7.585], [-4.299, -1.473, 7.606], [-10.794, -9.324, 7.647], [-2.205, -3.12, 7.651], [-8.795, -5.823, 9.174], [-4.214, -5.784, 9.178], [-12.81, -11.833, 9.284], [-6.517, -4.672, 9.702], [-8.703, -12.047, 9.735], [-6.454, -10.638, 9.728], [-2.17, -4.472, 9.955], [-10.78, -10.48, 9.976], [-4.392, -1.749, 11.454], [-6.394, -10.005, 12.188], [-6.416, -5.083, 12.218], [-4.987, -1.049, 13.609], [-3.502, -1.872, 13.603], [-7.859, -10.853, 13.672], [-7.869, -5.951, 13.673], [-7.865, -9.199, 13.674], [-4.958, -5.95, 13.675], [-4.954, -9.2, 13.674], [-6.41, -8.393, 13.68], [-2.089, -4.315, 13.68], [-6.412, -6.753, 13.68], [-6.408, -11.664, 13.68], [-4.956, -10.855, 13.678], [-10.736, -10.836, 13.682], [-10.736, -9.201, 13.686], [-12.164, -11.655, 13.683], [-9.306, -6.758, 13.694], [-3.52, -6.754, 13.695], [-9.304, -11.625, 13.695], [-7.868, -4.298, 13.702], [-2.089, -5.948, 13.699], [-4.964, -4.3, 13.697], [-9.303, -8.395, 13.704], [-9.309, -3.501, 13.709], [-0.64, -1.868, 13.706], [-3.519, -8.392, 13.706], [-7.858, -1.064, 13.712], [-6.417, -3.494, 13.726], [-6.438, -1.869, 13.734], [-2.06, -1.061, 13.746], [-3.522, -3.527, 13.756], [-3.532, -0.245, 15.341], [-4.963, -2.672, 15.353], [-7.851, -7.574, 15.36], [-4.972, -7.576, 15.361], [-6.41, -0.232, 15.36], [-3.528, -10.018, 15.363], [-9.297, -5.131, 15.37], [-9.295, -10.018, 15.367], [-10.734, -7.574, 15.37], [-2.085, -2.687, 15.378], [-6.411, -10.019, 15.379], [-0.645, -0.233, 15.378], [-3.527, -5.134, 15.382], [-7.86, -2.686, 15.388], [-6.413, -5.132, 15.391], [-4.971, -1.041, 16.988], [-10.739, -10.826, 16.99], [-3.532, -8.382, 16.992], [-7.857, -10.833, 16.991], [-2.092, -1.042, 16.993], [-9.301, -3.49, 16.997], [-7.854, -1.04, 16.996], [-9.295, -8.381, 16.994], [-6.414, -8.379, 16.996], [-3.533, -3.488, 16.998], [-2.089, -5.935, 16.998], [-6.409, -3.484, 17.0], [-7.86, -5.938, 17.0], [-4.969, -5.94, 17.002], [-4.969, -10.825, 17.0], [-7.856, -2.683, 17.633], [-2.093, -2.684, 17.63], [-9.3, -5.133, 17.63], [-4.97, -2.682, 17.624], [-3.531, -5.132, 17.632], [-10.738, -7.579, 17.626], [-6.414, -5.133, 17.635], [-4.971, -7.581, 17.626], [-3.53, -10.023, 17.625], [-7.857, -7.579, 17.626], [-6.415, -10.025, 17.629], [-0.65, -0.24, 17.63], [-9.297, -10.026, 17.624], [-3.533, -0.243, 17.618], [-6.413, -0.239, 17.621], [-7.854, -1.042, 19.213], [-2.091, -1.042, 19.211], [-9.297, -3.489, 19.216], [-4.972, -1.042, 19.209], [-3.532, -3.489, 19.213], [-2.09, -5.937, 19.215], [-6.413, -3.488, 19.213], [-4.972, -5.938, 19.216], [-3.531, -8.383, 19.211], [-7.856, -5.937, 19.214], [-6.414, -8.382, 19.212], [-4.972, -10.827, 19.214], [-9.296, -8.383, 19.21], [-7.856, -10.829, 19.209], [-10.737, -10.827, 19.209], [-7.855, -2.668, 20.913], [-2.09, -2.668, 20.914], [-9.297, -5.116, 20.914], [-4.972, -2.668, 20.913], [-3.531, -5.116, 20.915], [-10.738, -7.562, 20.914], [-6.413, -5.115, 20.913], [-4.972, -7.562, 20.915], [-3.531, -10.006, 20.915], [-7.855, -7.562, 20.914], [-6.414, -10.007, 20.915], [-0.649, -0.221, 20.915], [-9.296, -10.007, 20.914], [-3.532, -0.221, 20.914], [-6.413, -0.221, 20.914], [-0.649, -1.861, 20.914], [-3.531, -1.861, 20.914], [-2.09, -4.309, 20.915], [-6.413, -1.861, 20.914], [-4.972, -4.309, 20.914], [-3.531, -6.756, 20.916], [-7.855, -4.309, 20.913], [-6.413, -6.756, 20.914], [-4.972, -9.202, 20.915], [-9.296, -6.756, 20.914], [-7.855, -9.202, 20.914], [-6.414, -11.645, 20.915], [-10.737, -9.202, 20.914], [-9.296, -11.645, 20.915], [-12.178, -11.645, 20.916], [-7.858, -1.043, 22.612], [-2.094, -1.04, 22.613], [-9.299, -3.489, 22.612], [-4.976, -1.04, 22.613], [-3.535, -3.489, 22.61], [-2.093, -5.937, 22.614], [-6.418, -3.489, 22.612], [-4.977, -5.937, 22.614], [-3.535, -8.383, 22.614], [-7.858, -5.936, 22.607], [-6.417, -8.383, 22.614], [-4.976, -10.826, 22.617], [-9.3, -8.383, 22.614], [-7.859, -10.825, 22.617], [-10.741, -10.826, 22.617], [-7.861, -2.686, 24.185], [-2.092, -2.682, 24.192], [-9.301, -5.132, 24.195], [-4.982, -2.682, 24.192], [-3.537, -5.137, 24.195], [-10.744, -7.584, 24.199], [-6.421, -5.132, 24.195], [-4.978, -7.584, 24.199], [-3.537, -10.023, 24.204], [-7.861, -7.58, 24.196], [-6.418, -10.023, 24.206], [-0.652, -0.238, 24.201], [-9.303, -10.022, 24.206], [-3.537, -0.233, 24.202], [-6.422, -0.238, 24.202]]}, "structure_relaxed_in_r2scan": {"lattice_angstrom": [[-8.647, 0.0, 0.0], [-4.324, -12.229, 0.0], [0.801, -4.876, 42.637]], "species": ["B", "B", "B", "B", "B", "B", "B", "B", "B", "B", "B", "B", "B", "B", "B", "W", "W", "W", "W", "W", "W", "W", "W", "W", "W", "W", "W", "W", "W", "W", "B", "B", "B", "B", "B", "B", "B", "B", "B", "B", "B", "B", "B", "B", "B", "B", "B", "B", "B", "B", "B", "B", "B", "B", "B", "B", "B", "B", "B", "B", "W", "Zn", "Zn", "Zn", "Zn", "Te", "Te", "Te", "Te", "Te", "Te", "Te", "Te", "Zn", "Zn", "Zn", "Zn", "Zn", "Zn", "Zn", "Zn", "Te", "Te", "Te", "Te", "Te", "Te", "Te", "Te", "Zn", "Zn", "Zn", "Zn", "Te", "Te", "Te", "Te", "Zn", "Zn", "Zn", "Zn", "Te", "Te", "Te", "Te", "Zn", "Zn", "Zn", "Zn", "Te", "Te", "Te", "Te", "Zn", "Zn", "Zn", "Zn", "Te", "Te", "Te", "Te", "Zn", "Zn", "Zn", "Zn", "Te", "Te", "Te", "Te", "Zn", "Zn", "Zn", "Zn", "Te", "Te", "Zn", "Zn", "Te", "Te", "Zn", "Zn", "Zn", "Zn", "Zn", "Te", "Zn", "Te", "Te", "Te", "Te", "Zn", "Zn", "B", "B", "B", "B", "B", "B", "B", "B", "B", "B", "B", "B", "B", "B", "B", "B", "B", "B", "B", "B", "B", "B", "B", "B", "B", "B", "B", "B", "B", "B", "W", "W", "W", "W", "W", "W", "W", "W", "W", "W", "W", "W", "W", "W", "W", "B", "B", "B", "B", "B", "B", "B", "B", "B", "B", "B", "B", "B", "B", "B", "B", "B", "B", "B", "B", "B", "B", "B", "B", "B", "B", "B", "B", "B", "B", "W", "W", "W", "W", "W", "W", "W", "W", "W", "W", "W", "W", "W", "W", "W", "B", "B", "B", "B", "B", "B", "B", "B", "B", "B", "B", "B", "B", "B", "B", "B", "B", "B", "B", "B", "B", "B", "B", "B", "B", "B", "B", "B", "B", "B", "W", "W", "W", "W", "W", "W", "W", "W", "W", "W", "W", "W", "W", "W", "W", "B", "B", "B", "B", "B", "B", "B", "B", "B", "B", "B", "B", "B", "B", "B"], "cartesian_positions_angstrom": [[-8.656, -1.06, -17.8], [-8.656, -10.847, -17.8], [-7.217, -3.505, -17.792], [-1.449, -3.505, -17.791], [-10.096, -8.392, -17.802], [-7.219, -8.392, -17.802], [-4.334, -3.51, -17.784], [-5.773, -10.844, -17.795], [-5.775, -1.067, -17.795], [-11.54, -10.843, -17.796], [-2.892, -1.068, -17.795], [-4.334, -8.4, -17.787], [-2.9, -5.949, -17.789], [-5.767, -5.95, -17.789], [-8.657, -5.946, -17.784], [-4.332, -0.268, -16.187], [-10.093, -10.022, -16.188], [-7.216, -10.026, -16.188], [-8.656, -2.68, -16.188], [-1.443, -0.272, -16.177], [-2.887, -7.592, -16.17], [-5.78, -7.596, -16.175], [-8.656, -7.596, -16.175], [-7.22, -0.272, -16.178], [-2.899, -2.715, -16.159], [-5.767, -2.716, -16.156], [-4.332, -10.034, -16.197], [-7.212, -5.138, -16.154], [-4.334, -5.161, -16.16], [-10.099, -5.137, -16.155], [-8.656, -10.862, -14.578], [-1.434, -3.508, -14.557], [-7.234, -3.507, -14.557], [-11.51, -10.865, -14.572], [-10.076, -11.688, -14.576], [-2.887, -5.975, -14.552], [-5.802, -10.867, -14.57], [-4.332, -3.522, -14.542], [-7.235, -11.689, -14.574], [-5.779, -5.976, -14.568], [-8.657, -4.319, -14.553], [-10.074, -8.398, -14.538], [-7.239, -8.4, -14.535], [-2.901, -1.082, -14.513], [-4.332, -11.71, -14.504], [-4.332, -1.887, -14.455], [-1.464, -1.884, -14.473], [-5.764, -1.081, -14.513], [-10.093, -6.774, -14.501], [-7.219, -6.777, -14.503], [-8.656, -9.218, -14.47], [-5.814, -9.198, -14.47], [-11.496, -9.195, -14.467], [-8.655, -5.967, -14.491], [-8.656, -1.117, -14.464], [-4.332, -8.39, -14.479], [-7.201, -1.882, -14.47], [-4.333, -6.749, -14.413], [-5.784, -4.326, -14.358], [-2.882, -4.326, -14.38], [-4.332, -10.104, -13.161], [-8.653, -10.57, -12.486], [-8.65, -0.647, -12.29], [-8.638, -5.765, -12.276], [-4.29, -6.28, -12.129], [-2.29, -4.564, -11.804], [-6.312, -4.571, -11.852], [-10.976, -10.85, -11.352], [-6.329, -10.851, -11.351], [-8.642, -7.539, -9.929], [-8.64, -1.638, -9.829], [-4.313, -1.377, -9.857], [-4.321, -7.558, -9.726], [-2.285, -2.962, -9.654], [-6.344, -2.956, -9.677], [-6.484, -9.012, -9.479], [-10.804, -9.009, -9.48], [-8.642, 0.004, -7.647], [-8.644, -6.14, -7.645], [-4.321, -0.067, -7.625], [-4.323, -6.048, -7.55], [-2.144, -4.58, -7.557], [-6.498, -4.575, -7.572], [-6.498, -10.718, -7.475], [-10.789, -10.715, -7.477], [-8.647, -7.643, -5.405], [-4.324, -7.643, -5.405], [-4.324, -1.529, -5.405], [-8.647, -1.529, -5.405], [-6.486, -3.057, -5.405], [-2.162, -3.057, -5.405], [-6.486, -9.172, -5.405], [-10.809, -9.172, -5.405], [-6.486, -4.586, -3.243], [-2.162, -4.586, -3.243], [-6.486, -10.701, -3.243], [-10.809, -10.701, -3.243], [-8.647, -12.229, -3.243], [-4.324, -12.229, -3.243], [-4.324, -6.115, -3.243], [-8.647, -6.115, -3.243], [-4.324, -1.529, -1.081], [-8.647, -1.529, -1.081], [-4.324, -7.643, -1.081], [-8.647, -7.643, -1.081], [-6.486, -9.172, -1.081], [-10.809, -9.172, -1.081], [-2.162, -3.057, -1.081], [-6.486, -3.057, -1.081], [-6.486, -10.701, 1.081], [-10.809, -10.701, 1.081], [-2.162, -4.586, 1.081], [-6.486, -4.586, 1.081], [-4.324, -6.115, 1.081], [-8.647, -6.115, 1.081], [-4.324, -12.229, 1.081], [-8.647, -12.229, 1.081], [-4.324, -7.643, 3.243], [-8.647, -7.643, 3.243], [-8.647, -1.529, 3.243], [-4.324, -1.529, 3.243], [-2.162, -3.057, 3.243], [-6.486, -3.057, 3.243], [-10.809, -9.172, 3.243], [-6.486, -9.172, 3.243], [-2.162, -4.586, 5.405], [-6.486, -4.586, 5.405], [-10.809, -10.701, 5.405], [-6.486, -10.701, 5.405], [-4.324, -12.229, 5.405], [-8.647, -12.229, 5.405], [-8.647, -6.115, 5.405], [-4.324, -6.115, 5.405], [-8.693, -7.742, 7.478], [-4.264, -7.713, 7.488], [-6.437, -2.939, 7.494], [-6.47, -9.123, 7.54], [-8.666, -1.555, 7.583], [-4.298, -1.462, 7.626], [-10.805, -9.337, 7.642], [-2.217, -3.134, 7.661], [-8.805, -5.837, 9.167], [-4.179, -5.804, 9.182], [-12.808, -11.846, 9.29], [-6.502, -4.715, 9.648], [-8.776, -12.001, 9.782], [-6.473, -10.666, 9.691], [-2.154, -4.466, 9.958], [-10.829, -10.42, 9.988], [-4.464, -1.727, 11.458], [-6.393, -10.002, 12.155], [-6.428, -5.051, 12.185], [-4.985, -1.058, 13.654], [-3.505, -1.879, 13.625], [-7.86, -10.85, 13.711], [-7.866, -5.955, 13.712], [-7.867, -9.2, 13.686], [-4.964, -5.955, 13.698], [-4.956, -9.2, 13.7], [-6.413, -8.398, 13.72], [-2.087, -4.322, 13.703], [-6.414, -6.757, 13.709], [-6.406, -11.667, 13.71], [-4.961, -10.851, 13.708], [-10.742, -10.839, 13.719], [-10.738, -9.205, 13.688], [-12.169, -11.66, 13.687], [-9.308, -6.765, 13.692], [-3.52, -6.764, 13.69], [-9.304, -11.635, 13.732], [-7.872, -4.305, 13.72], [-2.091, -5.955, 13.715], [-4.96, -4.308, 13.722], [-9.305, -8.395, 13.712], [-9.308, -3.506, 13.732], [-0.643, -1.876, 13.691], [-3.52, -8.394, 13.718], [-7.863, -1.063, 13.725], [-6.42, -3.502, 13.769], [-6.438, -1.874, 13.757], [-2.069, -1.066, 13.76], [-3.522, -3.524, 13.793], [-3.524, -0.25, 15.362], [-4.965, -2.682, 15.374], [-7.856, -7.582, 15.369], [-4.971, -7.578, 15.372], [-6.416, -0.238, 15.362], [-3.529, -10.022, 15.374], [-9.298, -5.138, 15.38], [-9.295, -10.015, 15.37], [-10.737, -7.58, 15.372], [-2.086, -2.689, 15.385], [-6.415, -10.024, 15.398], [-0.646, -0.24, 15.382], [-3.528, -5.137, 15.387], [-7.87, -2.69, 15.393], [-6.413, -5.133, 15.412], [-4.972, -1.046, 16.986], [-10.739, -10.828, 16.986], [-3.533, -8.382, 16.992], [-7.856, -10.833, 16.992], [-2.09, -1.043, 16.997], [-9.304, -3.491, 16.999], [-7.856, -1.044, 16.999], [-9.297, -8.382, 16.992], [-6.414, -8.382, 16.999], [-3.533, -3.494, 17.002], [-2.09, -5.937, 16.997], [-6.413, -3.49, 17.005], [-7.857, -5.939, 16.999], [-4.972, -5.939, 17.003], [-4.972, -10.826, 16.999], [-7.857, -2.685, 17.594], [-2.095, -2.684, 17.59], [-9.298, -5.134, 17.588], [-4.973, -2.683, 17.586], [-3.532, -5.134, 17.59], [-10.739, -7.579, 17.583], [-6.414, -5.133, 17.593], [-4.974, -7.579, 17.584], [-3.531, -10.025, 17.583], [-7.856, -7.578, 17.583], [-6.416, -10.025, 17.587], [-0.649, -0.237, 17.588], [-9.295, -10.027, 17.583], [-3.535, -0.24, 17.579], [-6.412, -0.239, 17.579], [-7.855, -1.038, 19.214], [-2.094, -1.04, 19.208], [-9.297, -3.497, 19.228], [-4.971, -1.043, 19.205], [-3.534, -3.494, 19.208], [-2.089, -5.944, 19.212], [-6.414, -3.489, 19.219], [-4.973, -5.941, 19.214], [-3.531, -8.385, 19.213], [-7.858, -5.94, 19.21], [-6.416, -8.384, 19.206], [-4.976, -10.827, 19.215], [-9.294, -8.383, 19.206], [-7.858, -10.827, 19.198], [-10.738, -10.827, 19.21], [-7.855, -2.67, 20.911], [-2.092, -2.67, 20.918], [-9.298, -5.12, 20.925], [-4.971, -2.671, 20.92], [-3.531, -5.118, 20.922], [-10.737, -7.564, 20.93], [-6.413, -5.12, 20.922], [-4.972, -7.564, 20.93], [-3.531, -10.009, 20.927], [-7.856, -7.565, 20.922], [-6.414, -10.009, 20.927], [-0.65, -0.225, 20.923], [-9.297, -10.009, 20.923], [-3.532, -0.223, 20.923], [-6.414, -0.225, 20.918], [-0.652, -1.861, 20.919], [-3.534, -1.861, 20.926], [-2.092, -4.31, 20.922], [-6.414, -1.862, 20.916], [-4.974, -4.31, 20.922], [-3.533, -6.756, 20.917], [-7.857, -4.31, 20.918], [-6.416, -6.757, 20.918], [-4.974, -9.201, 20.918], [-9.298, -6.757, 20.916], [-7.857, -9.2, 20.916], [-6.417, -11.644, 20.922], [-10.74, -9.201, 20.916], [-9.298, -11.645, 20.921], [-12.181, -11.645, 20.924], [-7.857, -1.046, 22.622], [-2.089, -1.04, 22.627], [-9.296, -3.497, 22.63], [-4.981, -1.042, 22.629], [-3.53, -3.488, 22.617], [-2.096, -5.94, 22.628], [-6.414, -3.494, 22.629], [-4.969, -5.94, 22.63], [-3.532, -8.378, 22.637], [-7.856, -5.938, 22.62], [-6.412, -8.384, 22.638], [-4.974, -10.822, 22.64], [-9.3, -8.384, 22.639], [-7.857, -10.825, 22.623], [-10.738, -10.824, 22.636], [-7.856, -2.688, 24.24], [-2.09, -2.683, 24.246], [-9.3, -5.133, 24.248], [-4.974, -2.682, 24.246], [-3.532, -5.134, 24.248], [-10.74, -7.583, 24.262], [-6.412, -5.133, 24.249], [-4.973, -7.582, 24.263], [-3.534, -10.024, 24.259], [-7.856, -7.58, 24.246], [-6.415, -10.024, 24.263], [-0.65, -0.239, 24.255], [-9.299, -10.024, 24.264], [-3.534, -0.236, 24.252], [-6.418, -0.238, 24.257]]}}], "notes_on_the_results": {"notes": ["the chemical potentials given are in the middle of the range that the two crystals allow; the search could add or remove atoms at those, as if from a reservoir, and the interface energy includes what that gained; had the two crystals been their only source, with pure elements left over, the same cells would give about 2.5 J/m², or less if those elements reacted in turn", "the calculated gap is 0.2 to 0.4 eV narrower than the measured one"]}, "run_times": ["structure search with the learned potential PET-MAD, 3 runs (217 to 307 atoms): 1,318 to 2,612 s each on 16 vCPUs (AMD EPYC).", "r²SCAN relaxation in our DFT code (217 atoms): 508 s on 16 vCPUs (AMD EPYC).", "r²SCAN single point in our DFT code (217 atoms): 1,061 s on 16 vCPUs (AMD EPYC).", "r²SCAN relaxation in our DFT code, 2 runs (302 to 307 atoms): 277 to 326 s each on 60 vCPUs (AMD EPYC).", "r²SCAN single point in our DFT code, 2 runs (302 to 307 atoms): 259 to 268 s each on 60 vCPUs (AMD EPYC)."]}